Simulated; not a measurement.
{"formula": "YAl3(BO3)4", "space_group": "R32", "property": "relaxed structure and formation energy", "method": {"name": "r²SCAN", "program": "dft", "known_error": "On oxides and halides in our tests, it missed measured formation enthalpies by 0.07 eV per atom and volumes by 1% on average. Its competing phases and elements may have used any of our builds. Put on one zero, their energies agreed within 0.13 meV per atom in nine of ten, but about one magnetic run in fifty ended in another state."}, "notes": ["A learned potential took the relaxation's first steps, and DFT finished it. No distortion of lower symmetry was looked for, except any that an order of spins or orbitals brings, so the crystal may be unstable against one.", "The hull is built from a list of measured and predicted phases of these elements, in the same method. Most of those were relaxed by a learned potential and then loosely by DFT, which in a few left the potential's cell as it was.", "In our tests the cohesive energies of 22 transition metals missed by 0.4 eV per atom on average, and a compound carries its elements' errors in proportion.", "A label such as B1 counts that element's sites, in the structure's order.", "Our list of phases has no other structure of this formula, so none was compared.", "The gap in r²SCAN is typically 20 to 30% too narrow, by our tests."], "values": {"formation_energy_eV_per_atom": -3.082, "energy_above_hull_meV_per_atom": 0, "cohesive_energy_eV_per_atom": 6.77, "band_gap_eV": 6.1, "gap_is_direct": false, "least_direct_gap_eV": 6.16, "density_g_per_cm3": 3.74, "volume_Å3_per_atom": 8.99, "magnetic_order": "none", "dimensions_of_bonding": 3, "is_polar": false, "nearest_neighbours_Å": {"B–O": 1.37, "Al–O": 1.86, "Y–O": 2.32}, "neighbours": {"Y": "6 O at 2.32 Å [distorted YO₆ trigonal prism; 6 more O at 3.06 Å]", "Al": "6 O (2 at 1.86, 2 at 1.92 and 2 at 1.93 Å) [AlO₆ octahedron, angles 78 to 98°]", "B1 and B2": "3 O at 1.37 to 1.38 Å", "O1 and O2": "1 B at 1.38 Å and 2 Al at 1.92 to 1.93 Å", "O3": "1 B at 1.37 Å, 1 Al at 1.86 Å (B–O–Al 134°) and 1 Y at 2.32 Å"}, "shortest_distances_of_other_pairs_Å": {"Al–Al": 3.0, "Y–Al": 3.64}, "lowest_mixture_of_other_formulas": [{"formula": "Al4B6O15", "space_group": "R3", "share_of_atoms": 0.469, "formation_energy_eV_per_atom": -2.88, "structure_is_from": "the Materials Project"}, {"formula": "Al8O5(BO4)(BO3)3", "space_group": "C2/m", "share_of_atoms": 0.281, "formation_energy_eV_per_atom": -3.087}, {"formula": "YBO3", "space_group": "Cmcm", "share_of_atoms": 0.25, "formation_energy_eV_per_atom": -3.377, "structure_is_from": "the Materials Project"}], "energy_above_that_mixture_meV_per_atom": -19}, "measured": ["Measured: density 3.72 g/cm³ (huntite type, single crystal).", "Measured: optical gap 7.5 eV (ultraviolet transmission cutoff).", "Measured: volume 9.02 Å³/atom (diffraction).", "Measured: volume 9.03 Å³/atom (diffraction)."], "structure": {"cell": {"a": 9.286, "c": 7.225}, "sites": [["Y", "3a", 0, 0, 0], ["Al", "9d", 0.4442, 0, 0], ["B", "3b", 0, 0, 0.5], ["B", "9e", 0.557, 0, 0.5], ["O", "9e", 0.1488, 0, 0.5], ["O", "9e", 0.4087, 0, 0.5], ["O", "18f", 0.0331, 0.816, 0.1881]], "relaxed_in": "r²SCAN", "before_relaxation": {"source": "a calculated one from the Materials Project", "space_group": "R32", "cell": {"a": 9.365, "c": 7.312}, "sites": [["Y", "3a", 0, 0, 0], ["Al", "9d", 0.4448, 0, 0], ["B", "3b", 0, 0, 0.5], ["B", "9e", 0.5565, 0, 0.5], ["O", "9e", 0.1486, 0, 0.5], ["O", "9e", 0.4082, 0, 0.5], ["O", "18f", 0.0324, 0.8159, 0.1882]]}}, "notes_on_the_results": {"notes": ["Through its 6 O, Y shares corners with 6 Al and 6 B. Through its 6 O, Al shares edges with 2 Al, and corners with 2 Y and 6 B. Through its 3 O, B1 shares corners with 6 Al. Through its 3 O, B2 shares corners with 2 Y and 4 Al.", "The formation energy is relative to hcp Y (ferromagnetic in r²SCAN, unlike the real metal; the moments lower that metal by about 40 meV per Y atom), fcc Al, α-rhombohedral B and O₂ molecules.", "The relaxed crystal is itself among the listed phases, one from the Materials Project, and the Materials Project or the COD lists a sample in its space group.", "No moments survive from a start with parallel spins.", "The band gap is indirect, from the zone-boundary point k = (0, 1, 0.5) to a point near k = (0.03, 0, 0.56). The least direct gap lies at a point near k = (0.25, 0, 0.54). Here k is in the reciprocal axes of the conventional cell."]}, "run_times": {"relaxation_and_ground_state": ["r²SCAN single point, 2 runs (20 atoms): 10 s (4×4×4 k-mesh, spin-polarised) and 12 s (208 k-points) on 4 vCPUs (AMD EPYC).", "r²SCAN relaxation (20 atoms, 4×4×4 k-mesh, 6 steps): 11 s on 4 vCPUs (AMD EPYC).", "r²SCAN single point with band energies (20 atoms, 4×4×4 k-mesh, bands at 64 k-points): 9 s on 16 vCPUs (AMD EPYC).", "r²SCAN single point with band energies, 2 runs (20 atoms, 4×4×4 k-mesh): 9 s (bands at 12 k-points) and 15 s (bands at 46 k-points) on 4 vCPUs (AMD EPYC).", "Together these used 6.2 vCPU-minutes."]}}